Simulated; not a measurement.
{"formula": "Cd3BeTe4", "space_group": "P-43m", "property": "surface energy and band edges", "of": {"face": "(1 0 0)", "termination": "half a plane of Cd, with 2 Te at 1.71 Å beneath it as cut"}, "method": {"name": "r²SCAN+rVV10 on a slab, with HSE06 for the band edges that are marked so", "program": "dft", "known_error": "In our tests on ten faces, ionisation energies were on average 0.4 eV off in HSE06 and 0.8 in r²SCAN, and up to 1.1 and 1.7 too low (MgO), and seven faces' affinities 0.3 and 0.4 eV off on average, and up to 0.9 and 1.2; the surface energy is untested."}, "notes": ["The cut leaves half of one plane on each side, and a face that ends in a whole plane can have very different values.", "The cut breaks 10.1 Cd–Te (2.82 Å) bonds per nm², for the two new faces together.", "The slab is bare and stoichiometric. A learned potential (PET-OMat) chose its cut and starting positions, from which r²SCAN+rVV10 relaxed it, with its middle held. A reconstruction may have been missed.", "The remaining notes are on the crystal's structure and ground state.", "The gap in r²SCAN+rVV10 is typically 20 to 30% too narrow, by our tests.", "With spin–orbit coupling a gap in r²SCAN+rVV10 is usually too narrow, so it needn't be nearer the real one than the gap without."], "caution": "Some of these results are doubtful; see the notes after them.", "structure": {"cell": {"a": 6.294}, "sites": [["Cd", "3c", 0, 0.5, 0.5], ["Be", "1a", 0, 0, 0], ["Te", "4e", 0.2278, 0.2278, 0.2278]], "relaxed_in": "r²SCAN+rVV10", "starting_structure": "a calculated one, made by putting other elements into a structure from the Materials Project or the Crystallography Open Database and relaxing it with the learned potential PET-OMat", "slab": {"atoms": 24, "thickness_A": 18.9, "surface_cell": {"a": 6.29, "b": 6.29, "gamma": 90.0}}}, "values": {"surface_energy_J_per_m2": 0.51, "ionisation_energy_eV": 5.22, "electron_affinity_eV": 3.51, "ionisation_energy_hse06_eV": 5.4, "electron_affinity_hse06_eV": 3.3, "gap_at_face_eV": 1.71, "tensile_surface_stress_averaged_over_directions_N_per_m": 0.1, "outer_atoms_move_out_from_slab_middle_A": {"Cd": -1.4}}, "ground_state": {"method": "r²SCAN+rVV10", "program": "dft", "energy_above_hull_meV_per_atom": 30, "magnetic_order": "none"}, "notes_on_the_results": {"notes": ["Relaxing moves Cd atoms by up to 1.4 Å, so the values are of a face that has rearranged, and may no longer end as it was cut.", "The values leave out spin–orbit coupling, which takes the crystal's gap from 1.71 to 1.45 eV, and can move both band edges."]}, "run_times": {"this_property": ["The learned potential PET-OMat, first guess at the structure, which DFT may not use (8 atoms): 9 s on 4 vCPUs (Intel Xeon).", "The learned potential PET-OMat, screening and relaxations of candidate slabs, 3 runs (at most 128 atoms): from 44 s (1 face) to 4.5 min (9 faces) on 16 vCPUs, summing to 6.0 min.", "r²SCAN+rVV10 single point, 5 runs (cell with vacuum): from 15 s (16 atoms, 4 k-points) to 4.0 min (40 atoms, 12 k-points) on 4 vCPUs (Intel Xeon), summing to 7.0 min.", "r²SCAN+rVV10 single point, 3 runs (cell with vacuum): from 11 s (24 atoms, 16 k-points) to 29 s (48 atoms, 8 k-points) on 16 vCPUs, summing to 66 s.", "r²SCAN+rVV10 single point, 5 runs: from 5 s (8 atoms, 4×4×4 k-mesh) to 42 s (24 atoms, 12 k-points, cell with vacuum) on 4 vCPUs, summing to 76 s.", "r²SCAN+rVV10 single point (32 atoms, 8 k-points, cell with vacuum): 4 s on one H100 GPU.", "r²SCAN+rVV10 relaxation in a fixed cell, 2 runs (cell with vacuum): 19 s (16 atoms, 9 k-points, 5 steps) and 51 s (24 atoms, 6 k-points, 4 steps) on 4 vCPUs.", "r²SCAN+rVV10 relaxation in a fixed cell (32 atoms, 6 k-points, cell with vacuum, 6 steps): 6 s on one H100 GPU.", "r²SCAN+rVV10 relaxation in a fixed cell (40 atoms, 6 k-points, cell with vacuum, 5 steps): 5 s on one H100 GPU.", "r²SCAN+rVV10 relaxation in a fixed cell, 2 runs (cell with vacuum): 11 s (24 atoms, 9 k-points, 6 steps) and 1.8 min (48 atoms, 6 k-points, 5 steps) on 16 vCPUs.", "r²SCAN+rVV10 single point with band energies, 3 runs (cell with vacuum): from 21 s (24 atoms, 16 k-points, bands at 11 k-points) to 3.5 min (48 atoms, 8 k-points, bands at 17 k-points) on 16 vCPUs (Intel Xeon), summing to 4.7 min.", "r²SCAN+rVV10 single point with band energies, 2 runs (8 atoms, bands at 1 k-point): 4 s (32 k-points) and 10 s (54 k-points) on 4 vCPUs.", "HSE06 single point with band energies (8 atoms, 54 k-points, bands at 2 k-points): 27 s on 16 vCPUs (AMD EPYC).", "HSE06 single point, 3 runs (cell with vacuum): from 8 s (16 atoms, 4 k-points) to 39 s (32 atoms, 2 k-points) on 16 vCPUs, summing to 74 s.", "Together these used 4.8 vCPU-hours and 15 s of an H100.", "These runs were for 3 cuts of its faces together."]}}